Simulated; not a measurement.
{"formula": "Y4CoIn", "space_group": "F-43m", "property": "relaxed structure and formation energy", "method": {"name": "r²SCAN", "program": "dft", "known_error": "On magnetic metals in our tests, it missed measured formation enthalpies by 0.08 eV per atom and volumes by 2% on average. Its competing phases and elements may have used any of our builds. Put on one zero, their energies agreed within 0.13 meV per atom in nine of ten, but about one magnetic run in fifty ended in another state."}, "notes": ["A learned potential took the relaxation's first steps, and DFT finished it. No distortion of lower symmetry was looked for, except any that an order of spins or orbitals brings, so the crystal may be unstable against one.", "The hull is built from a list of measured and predicted phases of these elements, in the same method. Most of those were relaxed by a learned potential and then loosely by DFT, which in a few left the potential's cell as it was.", "In our tests the cohesive energies of 22 transition metals missed by 0.4 eV per atom on average, and a compound carries its elements' errors in proportion.", "The states at the Fermi level are averaged over about 0.1 eV.", "A label such as Y1 counts that element's sites, in the structure's order.", "The formation energy is relative to hcp Y (ferromagnetic in r²SCAN, unlike the real metal; the moments lower that metal by about 40 meV per Y atom), ferromagnetic fcc Co (lower in r²SCAN than its usual form) and tetragonal In.", "Our list of phases has no other structure of this formula, so none was compared.", "r²SCAN puts the magnetic metals Cr, Fe and Co too low in energy beside many of their compounds, so one that has been made can seem unstable, most of all where that element is among its competing phases. In our tests, the formation energies of CoSb, Co₂P, Zr₂Co, HfCo₂, FeGe, FeSi and Cr₃Si lay about 0.1 to 0.2 eV per atom above measured ones, but those of Pt's alloys with Cr or Fe (CrPt₃, FePt, FePt₃ and Fe₃Pt) lay about as far below.", "r²SCAN can give a metal moments that are too large, or that the real one lacks, and can choose the wrong order."], "caution": "Some of these results are doubtful; see the notes after them.", "structure": {"cell": {"a": 13.574}, "sites": [["Y", "16e", 0.0987, 0.0987, 0.0987], ["Y", "24f", 0.3096, 0, 0], ["Y", "24g", 0.5597, 0.25, 0.25], ["Co", "16e", 0.8903, 0.8903, 0.8903], ["In", "16e", 0.3325, 0.3325, 0.3325]], "relaxed_in": "r²SCAN", "before_relaxation": {"source": "a calculated one from the Alexandria database", "space_group": "F-43m", "cell": {"a": 13.553}, "sites": [["Y", "16e", 0.0973, 0.0973, 0.0973], ["Y", "24f", 0.3104, 0, 0], ["Y", "24g", 0.5602, 0.25, 0.25], ["Co", "16e", 0.8906, 0.8906, 0.8906], ["In", "16e", 0.3327, 0.3327, 0.3327]]}}, "values": {"formation_energy_eV_per_atom": -0.276, "energy_above_hull_meV_per_atom": 40, "cohesive_energy_eV_per_atom": 4.21, "band_gap_eV": 0.0, "states_at_fermi_level_per_eV_per_atom": 0.49, "unenhanced_sommerfeld_coefficient_mJ_per_K2_per_mol_of_atoms": 1.15, "density_g_per_cm3": 5.62, "volume_Å3_per_atom": 26.05, "magnetic_order": "antiferromagnetic", "kind_of_order_is_decided_in_this_method": true, "net_moment_μB_per_formula_unit": 0.0, "dimensions_of_bonding": 3, "is_polar": false, "nearest_neighbours_Å": {"Y–Co": 2.78, "In–In": 3.17, "Y–In": 3.23}, "neighbours": {"Y1": "3 Co at 2.84 Å, 6 Y (3 at 3.43 and 3 at 3.61 Å) and 3 In at 3.44 Å", "Y2": "2 In at 3.23 Å, 10 Y (2 at 3.43, 4 at 3.58 and 4 at 3.65 Å) and 2 Co at 3.44 Å", "Y3": "2 Co at 2.78 Å (152° apart), 2 In at 3.47 Å and 10 Y (4 at 3.58, 2 at 3.61 and 4 at 3.65 Å)", "Co": "9 Y (3 at 2.78, 3 at 2.84 and 3 at 3.44 Å)", "In": "3 In at 3.17 Å and 9 Y (3 at 3.23, 3 at 3.44 and 3 at 3.47 Å) [icosahedron]"}, "lowest_mixture_of_other_formulas": [{"formula": "Y8CoIn3", "space_group": "P6_3mc", "share_of_atoms": 0.571, "formation_energy_eV_per_atom": -0.428, "structure_is_from": "the Materials Project"}, {"formula": "Y12Co5In", "space_group": "Immm", "share_of_atoms": 0.429, "formation_energy_eV_per_atom": -0.167, "structure_is_from": "Alexandria"}], "energy_above_that_mixture_meV_per_atom": 40}, "notes_on_the_results": {"notes": ["The relaxed crystal is itself among the listed phases, one built by analogy with a form of Y₄IrIn.", "In its magnetic order, a distortion shifts atoms by up to 0.01 Å, which is averaged out in the structure that is given."]}, "run_times": {"relaxation_and_ground_state": ["The learned potential PET-OMat, first guess at the structure, which DFT may not use (24 atoms): 9 s on 4 vCPUs (AMD EPYC).", "r²SCAN single point, 2 runs (24 atoms): 33 s (4×4×4 k-mesh, light settings) and 73 s (16 k-points, spin-polarised) on 4 vCPUs (Intel Xeon).", "r²SCAN single point, 9 runs (spin-polarised): from 27 s (24 atoms, 4×4×4 k-mesh, light settings) to 7.2 min (48 atoms, 108 k-points) on 16 vCPUs, summing to 18 min.", "r²SCAN relaxation, 3 runs (spin-polarised, 5 steps): from 85 s (24 atoms, 4×4×4 k-mesh) to 4.5 min (48 atoms, 36 k-points) on 16 vCPUs, summing to 7.8 min.", "r²SCAN single point with band energies (48 atoms, 108 k-points, bands at 64 k-points, spin-polarised): 16 min on 16 vCPUs (Intel Xeon).", "Together these used 11 vCPU-hours."]}}